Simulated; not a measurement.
{"property": "capture of carriers at a defect's level", "host": "wurtzite AlN", "formula": "AlN", "space_group": "P6_3mc", "defect": "Si on a site of Al next to a vacancy of N", "symbol": "Si_Al–v_N", "level": "(0/-1)", "series": ["Capture at the levels of Si_Al–v_N in wurtzite AlN", "Capture at the (0/-1) level of Si_Al in wurtzite AlN, alone and with a neighbouring defect", "Capture at the (0/-1) level of v_N in wurtzite AlN, alone and with a neighbouring defect"], "method": "Every value is calculated by DFT, and not measured, in our plane-wave PAW DFT code. Each is under its method's name: the screened hybrid HSE06; DD-r²SCAN, which is r²SCAN with a share of 1/ε∞ = 0.236 of unscreened exact exchange; the middle-range hybrid HISS; or plain r²SCAN, whose gap is too narrow. The cell has 160 sites, on r²SCAN's lattice, with one mean-value k-point and smooth cutoffs centred on 480 eV (HSE06 and HISS) and 510 eV (DD-r²SCAN and r²SCAN). Each charge's start came from a search of many sites, shapes and spins in r²SCAN and HSE06, on an earlier build. HSE06 relaxed those starts. To find two states that a downhill path joins, one charge's structure is then given the other charge and relaxed. Each method relaxed both states at those spins, and followed each along the line through the minima, with closed shells kept unpolarised. Lower electronic states were searched for at both minima's structures, and not at the other points. The points take a looser SCF tolerance than the default, which moved a test's energy by under 0.2 meV. Where the carrier leaves its orbital on the defect, the difference of the two curves is extended as a straight line. Levels have Kumagai and Oba's correction (Phys. Rev. B 89, 195205), and count from that method's own band edges. The ions beyond the cell are added, as a second vibration that a point charge displaces, to the relaxation energies, Huang–Rhys factors, light, barriers and cross-sections. Cross-sections follow Alkauskas, Yan and Van de Walle (Phys. Rev. B 90, 075202), on each method's anharmonic curves. All take HSE06's electron–phonon coupling with the bands within 26 meV of the edge, uncorrected for the cell's charge, and a point charge's Sommerfeld factor at HSE06's harmonic mean mass. That analysis is by our own code. There is no spin–orbit coupling, dispersion term, vibrational entropy or narrowing of the gap by vibrations.", "lab_check": {"result": "This kind missed most of the marks that were set before it was compared with measurements. Only its levels passed. The figures are HSE06's, mostly for Si, Ge and GaN, and no gate oxide or silicon nitride was checked.", "levels": "Passed in HSE06 and DD-r²SCAN, and missed in the other two. 55 of 57 were found, and missed by 0.13 eV on average (10% of the gap), and by up to 0.67. DD-r²SCAN's missed by 0.13, HISS's by 0.18 and r²SCAN's by 0.28. Differences within a host missed by 0.14 eV, which is 90% of their mean size, though those over 0.2 eV had the right sign in 93% of pairs. The only three in oxides (Ga₂O₃ and ZnO) were all about 0.4 eV too shallow (34 to 71% of their depth). HSE06's gaps of GaN and AlN are 8% too narrow, and the other hybrids' 5 to 16% too wide. Oxides' gaps may be further off.", "relaxation_energies": "Missed. 20 were too large by 0.17 eV on average (53% of the measured mean), as an offset and not a factor, and the other hybrids' were larger still. In GaN about 0.07 eV of that comes from how the measured ones are defined. Changes within a host were good to 28%, and those over 0.1 eV had the right sign in 96% of pairs. Ten phonon energies were 37% too low, largely as they leave out the ions beyond the cell.", "light": "Missed. All 16 energies were too low, by 0.45 eV on average (17%; DD-r²SCAN's missed by 12% and HISS's by 11%) and by up to 1.3 in ZnO, though changes over 0.2 eV within a host all had the right sign. Ten widths in GaN were within 11% on average, but their order was unreliable.", "cross_sections": "Missed badly. 30 of 44 got a value. The 16 that release under three times their relaxation energy were off by a median factor of 10, and by up to 10⁵. The other 14 were off by a median factor of about 6,000, and by up to 10¹⁰ or more, nearly all too low, as were all 7 at attractive centres.", "barriers": "Missed. The cross-sections' own had a value for only 11, which missed by 0.02 eV on average, or as much as their size. Of the 16 classical barriers on the curves, 8 were under 0.1 eV, and the rest were 0.12 to 2.3 eV. So a high barrier or a small cross-section here doesn't show that the real capture is slow."}, "known_error": "A random sample, of 69 levels of 25 defects, was repeated in HSE06 in a cell about twice as large, at one k-point. In gaps over 2 eV the levels moved by 0.3% of the gap on average, the relaxation energies by 1.5% of their mean and the barriers by 5% of theirs. In narrower gaps those were 1.3%, 7% and 27%, the last mostly in a few cases. Cross-sections typically moved under twofold, but at worst by over 10⁵ (in Ge). By the later, fuller set of those repeats, about one in nine distances between the minima, and one in seven Huang–Rhys factors, moved by 10% or more. Searching 26 crossings in all coordinates changed their barriers by about 20% of their mean, and lowered 5 by over 0.1 eV. In a small cell, VASP's HSE06 repeated 172 sums of the two relaxation energies to 0.3% of their mean in the wider gaps, and to 0.5% in the narrower. In one more it ended in another electronic state, and was 55% higher. A barrier that rests on an extended curve is rough. Searching 61 defects again, with three times the random moves, found a lower state at 7 of their 183 stable charges (4%).", "definitions": "Q is the mass-weighted distance along the straight line from the higher charge's minimum (x = 0) to the lower's (x = 1). A charge's relaxation energy is its energy at the other's structure above its own minimum. Its phonon energy is from the cell's curvature along Q about that minimum, and its Huang–Rhys factor counts the phonons in its relaxation. A barrier on the curves is the least classical energy at which the two states meet, with the carrier at its band's edge. Tunnelling or a crossing off the line can make a real activation energy far lower, and a repulsive centre's field adds to it. Marcus's is (released − λ)²/4λ, for the mean relaxation energy λ, where the two are within twofold. A capture is inverted if it releases more than the final charge's relaxation energy. Light's energies are vertical ones, between the level and that band's edge. They're given where they lie in the gap and both charges keep the carrier on the defect, and don't show that it glows. A width is at half height, for a Gaussian. It takes one vibration along the line for all those in the cell, and so is narrower than they would give wherever soft and stiff ones both take part. A cross-section is for direct capture by many phonons alone, into one final structure, and is the coefficient over √(3kT/m), with the density-of-states mass. It leaves out capture through excited or hydrogen-like states, other vibrations, Auger capture and light, so a real one can be far larger. The carrier is taken to be in its band, though many oxides trap holes by themselves. A host's atom between the sites, with an empty site beside it, has sometimes just swung aside by about 1 Å, with its bonds whole. A small v is a vacancy.", "notes_with_values_in_HSE06_unless_they_name_another_method": ["Some of these results are doubtful; see the notes after them."], "band_gap_eV": {"HSE06": 5.59, "DD-r²SCAN": 6.65, "HISS": 6.62, "r²SCAN": 4.91}, "level_above_valence_band_eV": {"HSE06": 4.75, "DD-r²SCAN": 5.24, "HISS": 5.34, "r²SCAN": 4.1}, "distance_between_the_minima_u½Å": {"HSE06": 1.54, "DD-r²SCAN": 1.57, "HISS": 1.64, "r²SCAN": 1.54}, "longest_move_of_an_atom_Å": {"HSE06": 0.16, "DD-r²SCAN": 0.18, "HISS": 0.2, "r²SCAN": 0.15}, "part_of_each_relaxation_energy_from_ions_beyond_the_cell_eV": 0.2, "states": [{"charge": 0, "net_spin_μB": 0, "structure_in_HSE06": "One Si lies on a 4-fold site of Al, with 3 N at 1.81 to 1.84 Å. A 4-fold site of N is empty, 1.92 Å from the Si.", "relaxation_energy_eV": {"HSE06": 0.81, "DD-r²SCAN": 0.85, "HISS": 0.88, "r²SCAN": 0.79}, "phonon_energy_meV": {"HSE06": 45, "DD-r²SCAN": 46, "HISS": 45, "r²SCAN": 45}, "Huang_Rhys_factor": {"HSE06": 15.0, "DD-r²SCAN": 16.0, "HISS": 17.0, "r²SCAN": 15.0}}, {"charge": -1, "net_spin_μB": 1, "structure_in_HSE06": "One Si lies on a 4-fold site of Al, with 3 N at 1.83 to 1.87 Å. A 4-fold site of N is empty, 1.86 Å from the Si.", "relaxation_energy_eV": {"HSE06": 0.79, "DD-r²SCAN": 0.84, "HISS": 0.86, "r²SCAN": 0.79}, "phonon_energy_meV": {"HSE06": 47, "DD-r²SCAN": 48, "HISS": 47, "r²SCAN": 47}, "Huang_Rhys_factor": {"HSE06": 14.0, "DD-r²SCAN": 15.0, "HISS": 16.0, "r²SCAN": 14.0}}], "electron_capture": {"reaction": "Si_Al–v_N(0) + e⁻ → Si_Al–v_N(-1)", "centre": "neutral", "energy_released_eV": {"HSE06": 0.84, "DD-r²SCAN": 1.41, "HISS": 1.28, "r²SCAN": 0.81}, "barrier_rests_on_an_extended_curve_in": "HSE06, DD-r²SCAN and HISS", "barrier_on_the_curves_eV": {"HSE06": 0.0, "HISS": 0.05, "r²SCAN": 0.0}, "Marcus's_barrier_eV": {"HSE06": 0.0, "DD-r²SCAN": 0.1, "HISS": 0.05, "r²SCAN": 0.0}, "emitted_light_eV": {"HSE06": 0.05, "DD-r²SCAN": 0.58, "HISS": 0.42}, "absorbed_light_that_frees_the_carrier_eV": {"HSE06": 1.65, "DD-r²SCAN": 2.26, "HISS": 2.16, "r²SCAN": 1.6}, "doubts_on_the_cross_section": "The coupling along the line is very weak, as it is where symmetry forbids it, so other vibrations, or a band just past the edge, may carry the capture.", "direct_multiphonon_cross_section_at_300_K_cm²": {"HSE06": 3.6e-17, "DD-r²SCAN": 4.7e-18, "HISS": 1.4e-17, "r²SCAN": 3.6e-17}, "its_range_among_the_hybrids_in_decades": 0.9, "in_HSE06": {"coupling_eV_per_u½Å": 0.0035, "coupling_taken_at": "Si_Al–v_N(-1)", "Sommerfeld_factor_at_300_K": 1.0, "coefficient_at_300_K_cm³_per_s": 7.6e-10, "cross_section_cm²": {"150 K": 5.4e-17, "450 K": 2.7e-17}, "its_activation_energy_near_300_K_eV": -0.02}}, "hole_capture": {"reaction": "Si_Al–v_N(-1) + h⁺ → Si_Al–v_N(0)", "centre": "attractive", "energy_released_eV": {"HSE06": 4.75, "DD-r²SCAN": 5.24, "HISS": 5.34, "r²SCAN": 4.1}, "barrier_on_the_curves_eV": {"HSE06": "over 2.5", "DD-r²SCAN": "over 2.5", "HISS": "over 2.5", "r²SCAN": "over 2.5"}, "Marcus's_barrier_eV": {"HSE06": "over 2.5", "DD-r²SCAN": "over 2.5", "HISS": "over 2.5", "r²SCAN": "over 2.5"}, "emitted_light_eV": {"HSE06": 3.94, "DD-r²SCAN": 4.39, "HISS": 4.45, "r²SCAN": 3.3}, "its_width_at_0_K_eV": {"HSE06": 0.53, "DD-r²SCAN": 0.54, "HISS": 0.55, "r²SCAN": 0.53}, "absorbed_light_that_frees_the_carrier_eV": {"HSE06": 5.54, "DD-r²SCAN": 6.07, "HISS": 6.2, "r²SCAN": 4.88}, "doubts_on_the_cross_section": "In HSE06 the capture releases over three times its relaxation energy, where one vibration gives far too little, and other routes usually take over. The coupling along the line is very weak, as it is where symmetry forbids it, so other vibrations, or a band just past the edge, may carry the capture. An attractive centre often captures much faster through its hydrogen-like states.", "direct_multiphonon_cross_section_at_300_K_cm²": {"HSE06": "under 1e-24", "DD-r²SCAN": "under 1e-24", "HISS": "under 1e-24", "r²SCAN": "under 1e-24"}, "in_HSE06": {"coupling_eV_per_u½Å": 0.0002, "coupling_taken_at": "Si_Al–v_N(0)", "Sommerfeld_factor_at_300_K": 16.0}}, "agreement_between_methods": {"the_level_lies": {"in the gap's upper half": "HSE06, DD-r²SCAN, HISS and r²SCAN"}, "the_lower_barrier_on_the_curves_is": {"the electron's": "HSE06, DD-r²SCAN, HISS and r²SCAN"}, "the_electron's_capture_is": {"inverted": "HSE06, DD-r²SCAN, HISS and r²SCAN"}, "the_hole's_capture_is": {"inverted": "HSE06, DD-r²SCAN, HISS and r²SCAN"}, "range_of_λ_among_the_hybrids_as_percent_of_its_mean": 9}, "atoms_in_HSE06": {"orbital_that_takes_the_carrier": "By Löwdin's projections at x = 0.5 and one k-point, which can make like atoms differ, it has 20% on Al3 (mostly p), 19% on Al2 (mostly p), 16% on Al1 (mostly p) and 5% on Si1 (mostly p), and 4% on the half of the atoms that is furthest from the defect.", "bonds_and_near_distances_that_change_most_Å_from_0_to_-1": ["Al1–Al2 2.893 → 2.706", "Al1–Al3 2.899 → 2.716", "Al1–Si1 2.951 → 2.779", "Al1–N7 1.918 → 2.007", "N6–Al1 1.916 → 2.002", "Al1–N9 1.936 → 2.004", "Al5–N5 1.912 → 1.862", "N4–Al4 1.911 → 1.861", "Al2–N8 1.908 → 1.951"], "shortest_distances_between_a_vacancy's_neighbours_Å": ["Al–Al 2.89 → 2.71 (3.11 in the perfect crystal)", "Al–Al 2.90 → 2.72 (3.11 in the perfect crystal)", "Al–Si 2.95 → 2.78 (3.07 in the perfect crystal)", "Al–Al 2.90 → 3.00 (3.11 in the perfect crystal)", "Al–Si 3.15 → 3.08 (3.07 in the perfect crystal)", "Al–Si 3.16 → 3.08 (3.07 in the perfect crystal)"], "columns": "atom | place at x = 0, in Å from the defect's middle | move to x = 1, in Å | moments at x = 0 and 1, in μB", "nearest_atoms": ["Si1 | 0.04 -0.02 -0.96 | 0.01 0.00 0.07 | 0.00 0.08", "Al1 | 1.38 -0.79 1.56 | -0.14 0.08 -0.03 | 0.00 0.19", "N1 | 1.49 -0.86 -1.66 | 0.00 0.00 0.02 | 0.00 0.00", "Al2 | -0.07 1.72 1.67 | 0.10 0.00 -0.03 | 0.00 0.14", "Al3 | -1.52 -0.80 1.67 | 0.05 -0.09 -0.02 | 0.00 0.14", "N2 | -0.03 1.71 -1.58 | 0.00 0.00 0.01 | 0.00 0.02", "N3 | -1.50 -0.83 -1.58 | 0.00 0.00 0.01 | 0.00 0.02", "N4 | -1.56 -2.59 0.97 | -0.06 -0.10 -0.01 | 0.00 0.05", "N5 | 1.46 2.65 0.98 | 0.06 0.10 -0.01 | 0.00 0.05", "N6 | 1.48 -2.61 0.95 | 0.01 -0.01 0.00 | 0.00 0.03", "N7 | 3.00 0.02 0.95 | 0.01 -0.01 0.00 | 0.00 0.03", "N8 | -1.56 2.67 0.97 | 0.03 -0.01 0.01 | 0.00 0.00", "N9 | 1.52 -0.88 3.48 | 0.00 0.00 0.01 | 0.00 0.02", "Al4 | -3.13 -3.53 1.54 | -0.03 -0.04 0.00 | 0.00 0.01", "Al5 | 1.50 4.48 1.55 | 0.02 0.04 0.00 | 0.00 0.01"]}, "curves_in_HSE06": {"columns": "x | Q in u½Å | the cell's energy in eV above its own minimum, of Si_Al–v_N(0) | of Si_Al–v_N(-1). Brackets mark a point that the curve leaves out, as one charge's electrons are changing their state there or before it, and a dash one that wasn't obtained.", "points": ["-2.24 | -3.45 | 2.586 | –", "-1.61 | -2.48 | 1.387 | –", "-1.03 | -1.59 | 0.589 | –", "-0.49 | -0.75 | 0.134 | (0.972)", "0.00 | 0.00 | 0.000 | 0.590", "0.25 | 0.39 | 0.037 | 0.339", "0.50 | 0.77 | 0.148 | 0.154", "0.75 | 1.16 | 0.337 | 0.039", "1.00 | 1.54 | 0.606 | 0.000", "1.48 | 2.27 | 1.341 | 0.148", "1.95 | 3.01 | 2.380 | 0.609", "2.43 | 3.74 | 3.733 | 1.408", "2.92 | 4.50 | 5.449 | 2.606"]}, "host_crystal": {"primitive_cell_Å": ["3.1071 0.0000 0.0000", "-1.5536 2.6908 0.0000", "0.0000 0.0000 4.9789"], "supercell_matrix": [[-4, 0, 0], [1, -2, 2], [2, 5, 0]], "nearest_image_Å": 12.4, "means_over_directions_in_r²SCAN": {"optical_permittivity": 4.24, "static_permittivity": 8.23, "mean_longitudinal_optical_phonon_meV": 113}, "masses_of_one_band_and_valley_in_HSE06": {"electron": {"density_of_states": 0.3, "harmonic_mean": 0.3}, "hole": {"density_of_states": 1.6, "harmonic_mean": 0.64}}}, "notes_on_the_results": {"notes_with_values_in_HSE06_unless_they_name_another_method": ["At the other charge's structure Si_Al–v_N(0) has a lower electronic state than the one whose values are given: by 0.05 eV in DD-r²SCAN (net spin 0 μB)."]}, "run_times": ["HSE06 relaxation and search for lower electronic states in our DFT code, 3 runs (159 atoms): 16 to 30 s each on one H100.", "HSE06 in our DFT code: both charges' relaxations, the points of both curves, and the searches for lower electronic states (159 atoms): 130 s on one H100.", "HSE06 relaxation of the perfect supercell, and band edges in the primitive cell, in our DFT code (160 atoms): 16 s on one H200.", "HSE06 electron–phonon couplings with the band edges in our DFT code (159 atoms): 74 s on one H100.", "DD-r²SCAN in our DFT code: both charges' relaxations, the points of both curves, and the searches for lower electronic states (159 atoms): 219 s on one H100.", "DD-r²SCAN relaxation of the perfect supercell, and band edges in the primitive cell, in our DFT code (160 atoms): 17 s on one H200.", "HISS in our DFT code: both charges' relaxations, the points of both curves, and the searches for lower electronic states (159 atoms): 195 s on one H100.", "HISS relaxation of the perfect supercell, and band edges in the primitive cell, in our DFT code (160 atoms): 34 s on one H200.", "r²SCAN in our DFT code: both charges' relaxations, the points of both curves, and the searches for lower electronic states (159 atoms): 548 s on 32 vCPUs (AMD EPYC 9755).", "r²SCAN relaxation of the perfect supercell, and band edges in the primitive cell, in our DFT code (160 atoms): 12 s on one H200."]}